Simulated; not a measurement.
{"formula": "NaGe2N3", "space_group": "Cmc2_1", "property": "electric field gradients and quadrupole couplings", "method": {"name": "r²SCAN", "program": "dft", "known_error": "In our tests on 74 crystals, 83 quadrupole couplings of various elements lay typically 10% from the measured ones, and within 25% four times in five, though small ones can be far off."}, "notes": ["The gradients are for atoms at rest. Vzz is the tensor's principal value of largest size. A coupling is the size of eQVzz/h, for the isotope's tabulated quadrupole moment Q (Stone, IAEA, INDC(NDS)-0833, 2021). A site's number counts its element's sites in the structure's order.", "The remaining notes are on the crystal's structure and ground state.", "The gap in r²SCAN is typically 20 to 30% too narrow, by our tests."], "caution": "Some of these results are doubtful; see the notes after them.", "structure": {"cell": {"a": 9.873, "b": 5.778, "c": 5.124}, "sites": [["Na", "4a", 0, 0.1623, 0], ["Ge", "8b", 0.1681, 0.3434, 0.4676], ["N", "4a", 0, 0.243, 0.5371], ["N", "8b", 0.2091, 0.3679, 0.1125]], "relaxed_in": "r²SCAN", "starting_structure": "a calculated one from the Materials Project"}, "values": {"sites": {"Na": {"Vzz_1e21_V_per_m2": -0.68, "asymmetry": 0.95, "Vzz_axis": "at 14° to its shortest bond (to N)", "isotope": "23Na", "quadrupole_coupling_size_MHz": 1.72, "highest_NQR_line_MHz": 0.982}, "Ge": {"Vzz_1e21_V_per_m2": -7.58, "asymmetry": 0.16, "isotope": "73Ge", "quadrupole_coupling_size_MHz": 35.9, "highest_NQR_line_MHz": 5.98}, "N1": {"Vzz_1e21_V_per_m2": 5.99, "asymmetry": 0.37, "isotope": "14N", "quadrupole_coupling_size_MHz": 2.96, "highest_NQR_line_MHz": 2.49}, "N2": {"Vzz_1e21_V_per_m2": -6.98, "asymmetry": 0.07, "isotope": "14N", "quadrupole_coupling_size_MHz": 3.45, "highest_NQR_line_MHz": 2.65}}}, "ground_state": {"method": "r²SCAN", "program": "dft", "energy_above_hull_meV_per_atom": 0, "magnetic_order": "none"}, "notes_on_the_results": {"notes": ["Where the asymmetry is near 1, Vzz's sign and axis say little."]}, "run_times": {"this_property": ["r²SCAN single point with electric field gradients (12 atoms, 256 k-points): 14 s on 4 vCPUs (AMD EPYC)."]}}